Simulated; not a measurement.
{"formula": "SrWON2", "space_group": "Pca2_1", "property": "orbital make-up of the electronic states", "method": {"name": "r²SCAN, with Löwdin's projections of the states", "program": "our DFT code", "known_error": "In our tests on 61 crystals, our DFT code and VASP agreed within 0.05 eV on a centre and 1 point on a share nine times in ten, but another choice of orbitals often changes a share by 10 to 60% of itself, and typically moves a centre by 0.1 eV, or by 0.3 for an early metal's d and 0.7 for a metal's p."}, "notes": ["Our DFT code projects the states on free atoms' orbitals, made orthogonal by Löwdin's method, and our own script averages over energy, so counts and shares are approximate.", "A shell's centre is the mean energy of the middle 80% of its filled states, over all its element's atoms, and its marks are the means around their 10% and 90% points. Its count includes its share of the bonds, so a formally empty shell has one too.", "What a shell has below the lowest energy that is counted, as in the 2s bands of N, O and F, is left out, so its count can be short.", "Energies are from the valence-band top, and states are counted down to −12 eV. A shell may have gaps between its marks, so its centre is a mean and needn't be a level. Weight in a distant band can pull a mark far out, and the centre too.", "The shares of the highest filled and the lowest empty state are means over any states that are degenerate with them. Those within 0.3 eV can differ, since a flatter band nearby can outweigh that state.", "The rest of the states lies in shells that aren't named, such as most elements' outer s, or in no orbital, as between the atoms. Most metals' empty p shells aren't projected on, so their neighbours' counts and shares take in part of that weight.", "The empty d shell of Sr is projected on for the shares, and not for the counts.", "The d shell of Sr is wide enough to take in part of the neighbours' states, so its weight in the filled states can be too high.", "These states are calculated without spin–orbit coupling, which would split W 5d.", "The remaining notes are on the crystal's structure and ground state.", "The gap in r²SCAN is typically 20 to 30% too narrow, by our tests."], "values": {"filled_shells": {"W 5d": {"electrons_per_atom": 3.4, "centre_eV": -4.24, "lower_mark_eV": -5.9, "upper_mark_eV": -2.0}, "O 2p": {"electrons_per_atom": 5.1, "centre_eV": -3.5, "lower_mark_eV": -5.9, "upper_mark_eV": -1.4}, "N 2p": {"electrons_per_atom": 4.2, "centre_eV": -2.68, "lower_mark_eV": -5.2, "upper_mark_eV": -0.6}}, "shares_within_0.3_eV_of_the_valence_band_top_percent": {"N 2p": 81, "O 2p": 11, "Sr 4d": 4, "W 5d": 2, "the rest": 2}, "shares_within_0.3_eV_of_the_conduction_band_bottom_percent": {"W 5d": 63, "N 2p": 25, "O 2p": 6, "Sr 4d": 3, "the rest": 2}, "shares_of_the_highest_filled_state_percent": {"N 2p": 78, "O 2p": 16, "Sr 4d": 3, "W 5d": 1, "the rest": 3}, "shares_of_the_lowest_empty_state_percent": {"W 5d": 61, "N 2p": 34, "O 2p": 3, "Sr 4d": 1, "the rest": 1}}, "structure": {"cell": {"a": 5.558, "b": 5.577, "c": 8.393}, "sites": [["Sr", "4a", 0.2424, 0.2456, 0], ["W", "4a", 0.2363, 0.7381, 0.2396], ["O", "4a", 0.0441, 0.032, 0.2762], ["N", "4a", 0.0088, 0.4811, 0.7685], ["N", "4a", 0.2477, 0.7599, 0.0267]], "relaxed_in": "r²SCAN", "starting_structure": "a calculated one from the Open Quantum Materials Database"}, "ground_state": {"method": "r²SCAN", "program": "our DFT code", "energy_above_hull_meV_per_atom": 6, "magnetic_order": "none"}, "notes_on_the_results": {"notes": ["The remaining notes are on the crystal's structure and ground state.", "The crystal lies 6 meV per atom above another structure of this formula, one from OQMD in space group P1."]}, "run_times": {"this_property": ["Our DFT code, r²SCAN single point with density of states, 2 runs (20 atoms, 75 k-points, 700-point k-mesh for the density of states): 51 to 53 s each on 16 vCPUs (AMD EPYC).", "Of these, the runs added for the analysis of the shells (methods run: r²SCAN) used 14 vCPU-minutes.", "Of these, the runs added for the analysis of the band edges (methods run: r²SCAN) used 14 vCPU-minutes.", "A calculation may also rest on runs that weren't added for it."]}}